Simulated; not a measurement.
{"formula": "Ba2Ir", "space_group": "C2/m", "property": "Bader charges", "method": {"name": "r²SCAN+rVV10, with Bader's analysis of the density", "program": "our DFT code", "known_error": "In our tests on over 100 crystals, our DFT code's and VASP's mean charges of an element differed by 0.01 e in the median, and by about 0.3 e at most, in perchlorates, where our DFT code's match a calculation with all the electrons."}, "notes": ["Sites are numbered by element in the order of the structure's list, and are given only where an element's atoms differ by 0.05 e or more.", "A Bader charge is not an oxidation state: in a salt it's usually smaller, and in an alloy it also counts how the atoms share the space.", "Our own script averages the atoms' charges, and gives any maximum of the density on a bond between two like atoms of a non-metal or metalloid to those atoms.", "Electrons between the atoms, as in an electride, count as an atom's unless the density has a maximum there.", "The values leave out spin–orbit coupling."], "caution": "The crystal's structure or ground state is in some doubt; see the notes after the results.", "structure": {"cell": {"a": 14.595, "b": 4.327, "c": 9.63, "beta": 128.32}, "sites": [["Ba", "4i", 0.0537, 0, 0.2503], ["Ba", "4i", 0.2879, 0, 0.1987], ["Ir", "4i", 0.4067, 0, 0.9861]], "relaxed_in": "r²SCAN+rVV10", "starting_structure": "a calculated one from the Alexandria database"}, "values": {"mean_charges_e": {"Ba": 0.84, "Ir": -1.66}, "charges_of_unlike_sites_e": {"Ba1": 0.92, "Ba2": 0.76}, "mean_basin_volumes_Å3": {"Ba": 40.9, "Ir": 36.9}}, "ground_state": {"method": "r²SCAN+rVV10", "program": "our DFT code", "energy_above_hull_meV_per_atom": 84, "magnetic_order": "none"}, "notes_on_the_results": {"notes": ["The remaining notes are on the crystal's structure and ground state.", "No moments are counted, by the atomic spheres and the net moment, but the run that gives the ground state's energy is spin-polarised, which the real crystal may not be. Its spin density's absolute value adds up to 0.13 μB per atom. Other results here may be for a state without spin."]}, "run_times": {"this_property": ["Our DFT code, r²SCAN+rVV10 single point with Bader charges (6 atoms, 375 k-points, spin-polarised): 47 s on 16 vCPUs (AMD EPYC)."]}}